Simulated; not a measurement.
{"series": "AlBrCl2*, on the clean faces of conductors", "what_changes": "the face", "about": "These values are gathered from the members' own records, and the series may have further members that aren't given here. A pair of members is compared in the methods that have both. The methods disagree on it if two put it in opposite orders, each by more than any stated margin, and it's otherwise too close to tell if one is within that margin. Signs are counted likewise. A percentage is null where the mean size is within the margin. Agreement between methods doesn't show that they're right.", "quantities": [{"quantity": "the energy of AlBrCl2(g) → AlBrCl2*, in eV", "methods_and_checks": ["Plane-wave PAW DFT. rev-vdW-DF2 made the structures and vibrations, from starts that learned potentials proposed, and r²SCAN+rVV10, optB88-vdW and RPBE are single points on those structures. optB88-vdW is close kin to rev-vdW-DF2, so their agreement shows little, and RPBE has no dispersion, so it binds large fragments too weakly. A star marks what is adsorbed. Each fragment is alone in its cell on a clean face, where a film that grows is crowded and rough. Energies are electronic, with no zero-point energy unless they say so. Against 9 binding energies of H, O and small molecules on Ru, Rh and Ir, derived from measurements, the mean absolute error was 0.33 eV (29% of the mean size) in rev-vdW-DF2, 0.49 (43%) in r²SCAN+rVV10, 0.33 (29%) in optB88-vdW and 0.29 (25%) in RPBE. In rev-vdW-DF2, all of them were too strong. RPBE's error is mostly that of NH₃ and two alkanes, which it binds too weakly or not at all. In rev-vdW-DF2, 7 differences between them of over 0.2 eV (0.61 on average) were 25% off, and 100% had the right sign. So rev-vdW-DF2 missed our pass mark (0.2 eV and 25%, with differences under 50% off and 85% right in sign). Trends between faces are barely tested. No measured case had a halogen, a precursor or a large ligand, or was on Mo or a compound. In all 26 whole reactions that were checked against tabulated enthalpies (of metal halides, carbonyls and RuO₄), all four methods put the way from the gaseous precursor to the film too far uphill, by a mean 1.6 to 1.9 eV a molecule (47% to 57% of the mean size). Their spread doesn't show this error, and how it's shared among the steps is unknown."], "members": [{"member": "Al₃Sc(111)", "rev-vdW-DF2": -1.96, "r²SCAN+rVV10": -2.01, "optB88-vdW": -2.0, "RPBE": -1.03}, {"member": "Al₃Ta(110)", "rev-vdW-DF2": -2.37, "r²SCAN+rVV10": -2.48, "optB88-vdW": -2.35, "RPBE": -1.47}, {"member": "Al₃Ti(110)", "rev-vdW-DF2": -2.12, "r²SCAN+rVV10": -2.19, "optB88-vdW": -2.1, "RPBE": -1.23}, {"member": "D0₂₃-ZrAl₃(110)", "rev-vdW-DF2": -2.26, "r²SCAN+rVV10": -2.35, "optB88-vdW": -2.25, "RPBE": -1.4}, {"member": "γ-TiAl(110)", "rev-vdW-DF2": -2.05, "r²SCAN+rVV10": -2.17, "optB88-vdW": -2.04, "RPBE": -1.23}], "agreement": {"margin": 0.05, "all methods but RPBE": {"on_each_member's_sign": {"agree": 5, "disagree": 0}, "on_each_pair's_order": {"agree": 8, "disagree": 0, "too_close_to_tell": 2}}, "all methods": {"on_each_member's_sign": {"agree": 5, "disagree": 0}, "on_each_pair's_order": {"agree": 8, "disagree": 0, "too_close_to_tell": 2}}, "r²SCAN+rVV10 against rev-vdW-DF2": {"on_each_member's_sign": {"agree": 5, "disagree": 0}, "on_each_pair's_order": {"agree": 9, "disagree": 0, "too_close_to_tell": 1}, "mean_difference": -0.088, "mean_absolute_difference_as_percent_of_the_mean_size": 4.1, "mean_absolute_difference_in_changes_between_members_as_percent_of_their_mean_size": 17.5}, "optB88-vdW against rev-vdW-DF2": {"on_each_member's_sign": {"agree": 5, "disagree": 0}, "on_each_pair's_order": {"agree": 9, "disagree": 0, "too_close_to_tell": 1}, "mean_difference": 0.004, "mean_absolute_difference_as_percent_of_the_mean_size": 0.9, "mean_absolute_difference_in_changes_between_members_as_percent_of_their_mean_size": 12.6}, "RPBE against rev-vdW-DF2": {"on_each_member's_sign": {"agree": 5, "disagree": 0}, "on_each_pair's_order": {"agree": 9, "disagree": 0, "too_close_to_tell": 1}, "mean_difference": 0.88, "mean_absolute_difference_as_percent_of_the_mean_size": 40.9, "mean_absolute_difference_in_changes_between_members_as_percent_of_their_mean_size": 25.2}}}]}